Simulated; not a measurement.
{"formula": "Ba3SrN2F2", "space_group": "Cm", "property": "Raman spectrum", "method": {"name": "harmonic modes at Γ, from force constants, Born charges and Raman tensors by perturbation theory in r²SCAN, with Placzek's formula for a powder's areas at 532 nm and 300 K, off resonance", "program": "The DFT code, with our own scripts for the modes, their symmetries and their areas", "known_error": "In our tests on 40 insulators, half of 110 measured Raman lines were met within 1.4%, and nine in ten within 7%; the line of largest area was the one that is measured strongest in 8 of 10 crystals (whose spectra we took from memory), and no efficiency was set against a measured one."}, "notes": ["Strongest means of largest area. Widths aren't calculated, and a narrow line may stand taller.", "Only a few kinds of bond are examined in naming a mode's motion, so it may also stretch others.", "Stability away from Γ wasn't calculated.", "The remaining notes are on the crystal's structure and ground state.", "The gap in r²SCAN is typically 20 to 30% too narrow, by our tests."], "caution": "Some of these results are doubtful; see the notes after them.", "structure": {"cell": {"a": 13.252, "b": 3.918, "c": 6.832, "beta": 99.78}, "sites": [["Ba", "2a", 0, 0, 0], ["Ba", "2a", 0.2276, 0, 0.7363], ["Ba", "2a", 0.4973, 0, 0.4917], ["Sr", "2a", 0.7211, 0, 0.2358], ["N", "2a", 0.1115, 0, 0.3585], ["N", "2a", 0.6103, 0, 0.8665], ["F", "2a", 0.3428, 0, 0.1334], ["F", "2a", 0.8486, 0, 0.5698]], "relaxed_in": "r²SCAN", "starting_structure": "a calculated one, made by putting other elements into a structure from the Materials Project or the Crystallography Open Database and relaxing it with the learned potential PET-OMat"}, "values": {"lines_allowed_by_symmetry": 21, "strongest_line_cm-1": 173, "strongest_line_percent_of_area": 24, "strongest_line_efficiency_1e-9_per_cm_per_sr": 1200, "total_efficiency_1e-9_per_cm_per_sr": 4900, "lines": [{"frequency_cm-1": 62, "symmetry": "A″", "area_percent_of_strongest": 77, "kinetic_energy_and_motion": "Ba 98%"}, {"frequency_cm-1": 68, "symmetry": "A′", "area_percent_of_strongest": 97, "kinetic_energy_and_motion": "Ba 79%"}, {"frequency_cm-1": 71, "symmetry": "A″", "area_percent_of_strongest": 17, "kinetic_energy_and_motion": "Ba 91%"}, {"frequency_cm-1": 76, "symmetry": "A″", "area_percent_of_strongest": 21, "kinetic_energy_and_motion": "F 41%, Ba 27%, Sr 23%"}, {"frequency_cm-1": 92, "symmetry": "A′", "area_percent_of_strongest": 4, "kinetic_energy_and_motion": "Ba 60%, F 29%"}, {"frequency_cm-1": 100, "symmetry": "A′", "area_percent_of_strongest": 10, "kinetic_energy_and_motion": "Ba 69%, Sr 22%"}, {"frequency_cm-1": 101, "symmetry": "A″", "area_percent_of_strongest": 3, "kinetic_energy_and_motion": "Sr 57%, F 31%; stretches Sr–F"}, {"frequency_cm-1": 104, "symmetry": "A′", "area_percent_of_strongest": 4, "kinetic_energy_and_motion": "Ba 60%, F 29%"}, {"frequency_cm-1": 130, "symmetry": "A′", "area_percent_of_strongest": 8, "kinetic_energy_and_motion": "Ba 67%, F 25%"}, {"frequency_cm-1": 143, "symmetry": "A′", "area_percent_of_strongest": 6, "kinetic_energy_and_motion": "F 44%, Ba 43%"}, {"frequency_cm-1": 143, "symmetry": "A″", "area_percent_of_strongest": 5, "kinetic_energy_and_motion": "F 88%"}, {"frequency_cm-1": 150, "symmetry": "A′", "area_percent_of_strongest": 2, "kinetic_energy_and_motion": "Sr 50%, F 19%, Ba 17%"}, {"frequency_cm-1": 169, "symmetry": "A′", "area_percent_of_strongest": 19, "kinetic_energy_and_motion": "F 83%"}, {"frequency_cm-1": 173, "symmetry": "A′", "area_percent_of_strongest": 100, "kinetic_energy_and_motion": "Sr 43%, Ba 36%, F 18%"}, {"frequency_cm-1": 179, "symmetry": "A′", "area_percent_of_strongest": 24, "kinetic_energy_and_motion": "F 80%"}, {"frequency_cm-1": 191, "symmetry": "A″", "area_percent_of_strongest": 4, "kinetic_energy_and_motion": "N 98%; stretches Ba–N"}, {"frequency_cm-1": 204, "symmetry": "A″", "area_percent_of_strongest": 5, "kinetic_energy_and_motion": "N 75%, F 24%; stretches Ba–N"}, {"frequency_cm-1": 206, "symmetry": "A′", "area_percent_of_strongest": 5, "kinetic_energy_and_motion": "N 72%, F 23%; stretches Ba–N"}, {"frequency_cm-1": 226, "symmetry": "A′", "area_percent_of_strongest": 13, "kinetic_energy_and_motion": "N 71%, F 16%; stretches Ba–N"}, {"frequency_cm-1": 390, "symmetry": "A′", "area_percent_of_strongest": 3, "kinetic_energy_and_motion": "N 95%; stretches Ba–N"}, {"frequency_cm-1": 408, "symmetry": "A′", "area_percent_of_strongest": "<1", "kinetic_energy_and_motion": "N 93%; stretches Ba–N"}], "optical_modes_by_where_symmetry_allows_them": {"Raman and infrared": "14A′ + 7A″"}, "mean_electronic_permittivity": 4.85}, "ground_state": {"method": "r²SCAN", "program": "dft", "energy_above_hull_meV_per_atom": 3, "magnetic_order": "none"}, "notes_on_the_results": {"notes": ["The line at 68 cm⁻¹ is 97% as strong as the strongest, so a small error could make them change places.", "In the vibration at 173 cm⁻¹, with the largest move of an atom taken as 0.1 Å, the first-order changes of length include +0.11 to +0.13 Å for Sr–F (2.60 to 2.70 Å long, and changing most at 2.60), −0.06 to +0.02 Å for Ba–N (2.64 to 2.77 Å long, and changing most at 2.77), −0.08 to −0.05 Å for Sr–N (2.66 to 2.70 Å long, and changing most at 2.70) and −0.04 to +0.06 Å for Ba–F (2.88 to 3.27 Å long, and changing most at 2.91).", "For the three strongest lines, the sites with at least 15% of the kinetic energy are: Sr (43%) and Ba1 (19%) in the A′ line at 173 cm⁻¹; Ba2 (30%), Ba1 (29%) and Ba3 (21%) in the A′ line at 68 cm⁻¹; Ba1 (57%) and Ba2 (40%) in the A″ line at 62 cm⁻¹. An element's sites are numbered in the structure's order.", "With a least direct gap of only 1.47 eV in r²SCAN, the Raman strengths are rough, and in our test a gap of 1.2 eV gave ZnO the wrong strongest line. They grow fast as a gap narrows, so any error in the gap shows in them, and a laser of 2.33 eV that is near the real gap, or above it, gives other strengths, by resonance.", "Polar modes are given at their transverse frequencies, with only the Raman area that is scattered within about 15 cm⁻¹ of those. Their longitudinal and oblique waves scatter at other frequencies, up to 451 cm⁻¹, and are left out of the lines, the total and the shares."]}, "run_times": {"this_property": ["r²SCAN DFPT Γ-point phonons, permittivity and Born charges with their ground state (8 atoms, 128 k-points, further k-points of its own for the field's response): 31 s on 16 vCPUs (AMD EPYC).", "r²SCAN DFPT Γ-point phonons with their ground state (8 atoms, 600 k-points): 75 s on 16 vCPUs (AMD EPYC).", "r²SCAN DFPT Raman tensors and χ⁽²⁾ with their ground state (8 atoms, 144 k-points, 320-point k-mesh for the density and further k-points of its own for the field's response): 88 s on 16 vCPUs (AMD EPYC).", "Together these used 52 vCPU-minutes."]}}